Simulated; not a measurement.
{"formula": "Hg2Mo2TeO9", "space_group": "P2_1/c", "property": "effective masses", "method": {"name": "r²SCAN without spin–orbit coupling or phonons, as the bare bands' conductivity masses, averaged over each edge's carriers at 300 K", "program": "The DFT code and BoltzTraP2 26.3.1"}, "notes": ["A carrier's mass is the harmonic mean over directions.", "The distance to the next band is the least at one k-point, among the states within 0.1 eV of the edge.", "Coordinates of k are in the reciprocal axes of the conventional cell.", "The remaining notes are on the crystal's structure and ground state.", "The gap in r²SCAN is typically 20 to 30% too narrow, by our tests."], "caution": "Some of these results are doubtful; see the notes after them.", "values": {"electron_mass_mₑ": 7.1, "electron_masses_by_direction_mₑ": {"along b": 3.7, "at 18° from the normal to the bc plane": 11, "at 18° from c": 17}, "electron_density_of_states_mass_mₑ": 12, "effective_density_of_conduction_states_at_300_K_per_cm3": 1.1e+21, "conduction_bottom_at": "near k = (0.44, 0.28, −0.33)", "distance_to_the_next_conduction_band_eV": 0.0, "hole_mass_mₑ": 1.5, "hole_masses_by_direction_mₑ": {"at 3° from a": 0.84, "at 3° from the normal to the ab plane": 2.2, "along b": 2.8}, "hole_density_of_states_mass_mₑ": 1.6, "effective_density_of_valence_states_at_300_K_per_cm3": 4.9e+19, "valence_top_at": "zone-boundary point k = (0.5, 0, 0)", "distance_to_the_next_valence_band_eV": 0.09}, "structure": {"cell": {"a": 9.625, "b": 7.745, "c": 11.361, "beta": 93.01}, "sites": [["Hg", "4e", 0.0457, 0.1502, 0.0749], ["Hg", "4e", 0.155, 0.5281, 0.3118], ["Mo", "4e", 0.2518, 0.0509, 0.3756], ["Mo", "4e", 0.3361, 0.7378, 0.5948], ["Te", "4e", 0.4264, 0.2124, 0.6959], ["O", "4e", 0.1079, 0.5738, 0.848], ["O", "4e", 0.1608, 0.7345, 0.1125], ["O", "4e", 0.1965, 0.2006, 0.4802], ["O", "4e", 0.2338, 0.1843, 0.234], ["O", "4e", 0.3458, 0.5051, 0.2217], ["O", "4e", 0.3435, 0.563, 0.5039], ["O", "4e", 0.3672, 0.5848, 0.979], ["O", "4e", 0.3771, 0.6236, 0.7489], ["O", "4e", 0.4507, 0.2077, 0.3558]], "relaxed_in": "r²SCAN", "starting_structure": "a calculated one from the Materials Cloud three-dimensional crystals database, as copied in the data set Massive Atomic Diversity"}, "ground_state": {"method": "r²SCAN", "program": "dft", "energy_above_hull_meV_per_atom": 3, "magnetic_order": "none"}, "notes_on_the_results": {"on_the_method": {"known_error": "We have no test on bands as narrow as its electrons', whose masses depend strongly on the functional, and whose real carriers often hop as small polarons, while in our tests the holes' masses of nine semiconductors were 13% off HSE06's."}}, "run_times": {"this_property": ["r²SCAN single point with band energies, 7 runs (56 atoms, 18 k-points): from 7 s (bands at 1 k-point) to 3.7 min (bands at 320 k-points) on 16 vCPUs, summing to 14 min.", "BoltzTraP2, band interpolation and Boltzmann transport (56 atoms, 12 bands, 527 irreducible k-points): 10 s on 4 vCPUs (AMD EPYC).", "Together these used 3.8 vCPU-hours."]}}